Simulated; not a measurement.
{"property": "binding energies and charge levels of a defect pair", "host": "zinc-blende ZnS", "formula": "ZnS", "space_group": "F-43m", "defect": "Ag on a site of Zn next to Al on a site of Zn", "symbol": "Ag_Zn–Al_Zn", "method": "The defects' values and the gaps are calculated by DFT, and not measured. The main ones are the hybrid HSE06's, with r²SCAN's beside them where those were obtained. The program is the DFT code, a plane-wave PAW code, at 420 eV, with one mean-value k-point in each supercell. In every functional the cell is held at r²SCAN's lattice, and the host's sites and the distances between them are r²SCAN's. At each charge r²SCAN relaxed many starts in the small cell (sites, bonds made or broken, spins and random moves), and the best of those in the main cell. HSE06 then relaxed the best few at the charges that might be stable, with further starts where a carrier might settle on one atom. Charged cells have Kumagai and Oba's correction (Phys. Rev. B 89, 195205), by our own code, with the static permittivity. Band edges are the perfect crystal's in the same functional, a hybrid's from a coarse mesh plus r²SCAN's change to a fine one, and they aren't shifted to the measured gap. As a check of the size, r²SCAN's lowest structures were relaxed again in the large cell. There is no spin–orbit coupling, dispersion term or vibrational energy. Each run's spin is collinear and fixed. Open shells with no net spin were tried only on dangling bonds in a covalent crystal, or where some moments had turned over by themselves. Holes on separate anions were mostly tried only with parallel spins, so their net spin is undecided.", "known_error": "Against 60 measured levels of pairs, most of them in Si and none a deep one in an oxide, this method's HSE06 missed by 0.09 eV on average and by at most 0.42, so close levels or spins may be in the wrong order, and 14 of the 60 came out metastable or at or beyond a band's edge. Against 18 measured binding energies HSE06 missed by 0.21 eV on average and by at most 0.74, nearly always binding too strongly. Other functionals' values weren't checked against measurements. Levels in wide-gap oxides and nitrides are probably less sure, since they move with the share of exact exchange. The large cell moved about 95% of r²SCAN's levels and bindings by 0.09 eV or less, though it tends to move a layered host's further. Searching 61 defects again, with three times the random moves, found a lower state in HSE06 for 5 of them, by 0.2 to 0.5 eV, and at 7 of 183 stable charges.", "definitions": "The two parts are nearest neighbours of their kinds of site, and an interstitial lies beside its partner or on an atom beside it. A binding energy is the separate parts' energy less the pair's, so it's positive where they attract. At a fixed charge the parts share it in the cheapest way that their counted states allow, which may leave a hole (h⁺) or an electron (e⁻) to the crystal. At a given Fermi level each has its own stable charge, and electrons come and go at that level. A neutral defect is the lowest of its neutral state and its charged ones with their carriers given to the crystal, at the band's edge or self-trapped. Each charge has the lowest sites, shape and spin that were found for it, so a level may join states on unlike sites. Levels are thermodynamic. Stable charges, structures and unlabelled values are HSE06's. A level at or just beyond an edge is of a localised state, and may lie inside the real gap, above all where HSE06's is too narrow. Another functional's values are for the same charges, from its own valence band, and may lie outside its own gap. They're left out where no such state was obtained in it, or its lowest isn't counted. A state isn't counted if a carrier has over 30% of its weight spread on the far half of the atoms, so shallow, hydrogen-like levels are missing, and such a donor or acceptor shows as charged across the gap. Nor is one in which the host breaks down at an extreme charge, by joining its anions with more holes than the parts bring or by further atoms leaving their sites, though most that have a milder charge's shape do count, as do most pairs with v_O at +2. Such states weren't searched in full. A state's energy is its cell's less the perfect cell's, with its electrons exchanged at the valence band's top and no reservoir for its atoms. Its nearest atoms are in Å from its middle. An atom's moment is the spin in its share of the cell, which can be a neighbour's dangling bond's. A small v is a vacancy.", "notes_with_values_in_HSE06_unless_they_name_another_method": [], "band_gap_eV": {"HSE06": 3.37, "r2SCAN": 2.7}, "binding_energies": {"at_fixed_charge": [{"reaction": "Ag_Zn(0) + Al_Zn(+1) → Ag_Zn–Al_Zn(+1)", "binding_eV": {"HSE06": 0.15, "r2SCAN": 0.16, "r2SCAN_in_the_large_cell": 0.16}}, {"reaction": "Ag_Zn(-1) + Al_Zn(+1) → Ag_Zn–Al_Zn(0)", "binding_eV": {"HSE06": 0.5, "r2SCAN": 0.49, "r2SCAN_in_the_large_cell": 0.48}}], "by_fermi_level_in_HSE06": [{"fermi_level": "the valence band's top", "reaction": "Ag_Zn(+1) + Al_Zn(+1) + e⁻ → Ag_Zn–Al_Zn(+1)", "binding_eV": {"HSE06": 0.12}}, {"fermi_level": "mid-gap", "reaction": "Ag_Zn(-1) + Al_Zn(+1) → Ag_Zn–Al_Zn(0)", "binding_eV": {"HSE06": 0.5}}, {"fermi_level": "the conduction band's bottom", "reaction": "Ag_Zn(-1) + Al_Zn(+1) → Ag_Zn–Al_Zn(0)", "binding_eV": {"HSE06": 0.5}}], "between_neutral_defects_in_HSE06": {"binding_eV": {"HSE06": 3.28}, "with_their_carriers_in_the_crystal": ["Al_Zn(+1)"]}, "further_apart_in_r2SCAN": {"charge": 0, "about": "Some pairings beyond nearest neighbours, on the nearest pair's kinds of site, each relaxed once at its spin, with no search. A negative energy means that it's bound more strongly.", "pairings": [{"sites_apart_Å": 5.39, "energy_above_the_nearest_pair_eV": {"r2SCAN": 0.18}}]}}, "stable_charges_in_HSE06": [1, 0], "charge_transition_levels": [{"transition": "(+1/0)", "above_valence_band_eV": {"HSE06": 0.25, "r2SCAN": 0.07, "r2SCAN_in_the_large_cell": 0.07}, "below_conduction_band_in_HSE06_eV": 3.13}], "parts_alone": {"Ag_Zn": {"stable_charges_in_HSE06": [1, 0, -1], "charge_transition_levels": [{"transition": "(+1/0)", "above_valence_band_eV": {"HSE06": 0.03, "r2SCAN": -0.01, "r2SCAN_in_the_large_cell": -0.02}, "below_conduction_band_in_HSE06_eV": 3.34}, {"transition": "(0/-1)", "above_valence_band_eV": {"HSE06": 0.6, "r2SCAN": 0.4, "r2SCAN_in_the_large_cell": 0.39}, "below_conduction_band_in_HSE06_eV": 2.78}]}, "Al_Zn": {"stable_charges_in_HSE06": [1], "charge_transition_levels": []}}, "states": [{"method": "HSE06", "charge": 2, "stable_for_fermi_levels_eV": null, "net_spin_μB": 2, "structure": "One Ag lies on a 4-fold site of Zn, with 4 S at 2.44 to 2.49 Å. One Al lies on a 4-fold site of Zn, with 4 S at 2.24 to 2.27 Å. Those two atoms are 3.86 Å apart. Its largest moments, in μB, are 0.28 on S, 0.28 on S, 0.27 on Ag and 0.27 on S.", "energy_eV": {"HSE06": -1492.81}, "of_which_Kumagai_Oba_correction_eV": 0.531}, {"method": "HSE06", "charge": 1, "stable_for_fermi_levels_eV": [0.0, 0.25], "net_spin_μB": 1, "structure": "One Al lies on a 4-fold site of Zn, with 4 S at 2.23 to 2.27 Å. One Ag lies on a 4-fold site of Zn, with 4 S at 2.43 to 2.55 Å. Those two atoms are 3.87 Å apart. Its largest moments, in μB, are 0.27 on S, 0.22 on Ag, 0.12 on S and 0.12 on S.", "energy_eV": {"HSE06": -1493.087}, "of_which_Kumagai_Oba_correction_eV": 0.157, "nearest_atoms": ["Al -1.37 -0.06 1.37", "Ag 1.37 0.06 -1.37", "S -0.11 -1.40 0.11", "S -2.68 -1.36 2.68", "S -0.03 1.26 2.65", "S -2.65 1.26 0.03", "S -0.08 1.33 -2.86", "S 2.86 1.33 0.08", "S 2.77 -1.38 -2.77"]}, {"method": "HSE06", "charge": 0, "stable_for_fermi_levels_eV": [0.25, 3.37], "net_spin_μB": 0, "structure": "One Al lies on a 4-fold site of Zn, with 4 S at 2.22 to 2.28 Å. One Ag lies on a 4-fold site of Zn, with 4 S at 2.48 to 2.52 Å. Those two atoms are 3.82 Å apart.", "energy_eV": {"HSE06": -1492.842}, "of_which_Kumagai_Oba_correction_eV": 0, "nearest_atoms": ["Al -1.35 -0.01 1.35", "Ag 1.35 0.01 -1.35", "S -0.12 -1.39 0.13", "S -2.68 -1.30 2.68", "S -0.03 1.32 2.65", "S -2.64 1.32 0.04", "S 2.78 -1.42 -2.78", "S -0.08 1.44 -2.79", "S 2.80 1.44 0.08"]}], "search": {"charges_tried": [-2, -1, 0, 1, 2, 3, 4], "r2SCAN_relaxations_in_the_small_cell": 281, "r2SCAN_relaxations_in_the_main_cell": 17, "HSE06_relaxations": 7}, "host_crystal": {"lattice": "relaxed in r²SCAN", "primitive_cell_Å": ["2.6945 -2.6945 0.0000", "-2.6945 0.0000 -2.6945", "2.6945 2.6945 0.0000"], "atoms_Å": ["Zn 0.0000 0.0000 0.0000", "S 1.3472 -1.3472 -1.3472"], "static_permittivity_in_r2SCAN_xx_yy_zz": [8.5, 8.5, 8.5], "supercells": {"small": {"atoms": 64, "nearest_image_Å": 10.8}, "main": {"atoms": 216, "nearest_image_Å": 16.2, "matrix": [[-3, 0, 3], [-3, 0, -3], [-3, -6, -3]], "k_point": [0.23, -0.23, -0.25]}, "large": {"atoms": 512, "nearest_image_Å": 21.6}}}, "run_times": ["search of many r²SCAN relaxations, four at a time, in the small cell, 11 runs (64 atoms): 520 to 1,281 s each on 16 vCPUs (AMD EPYC).", "r²SCAN relaxation, in the main cell, 19 runs: 4 to 12 s each on one H100.", "HSE06 band edges, in the primitive cell (2 atoms): 10 s on 32 vCPUs (AMD EPYC).", "r²SCAN band edges, in the primitive cell, 2 runs (2 atoms): 5 to 21 s each on 32 vCPUs (AMD EPYC).", "HSE06 relaxation, in the main cell, 8 runs: 10 to 36 s each on one H100.", "r²SCAN relaxation, in the large cell, 3 runs: 10 to 31 s each on one H100."]}